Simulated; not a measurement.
{"formula": "Hf3NiIr2GaAl2", "space_group": "Amm2", "property": "electric field gradients and quadrupole couplings", "method": {"name": "r²SCAN", "program": "our DFT code", "known_error": "These runs use's own PAW data, which differ from the ground state's."}, "notes": ["The gradients are for atoms at rest. Vzz is the tensor's principal value of largest size. A coupling is the size of eQVzz/h, for the isotope's tabulated quadrupole moment Q (Stone, IAEA, INDC(NDS)-0833, 2021). A site's number counts its element's sites in the structure's order.", "Spin–orbit coupling is left out, which can move the gradients at and beside Hf and Ir. In our tests it moved some heavy elements' by next to nothing, and Bi's in Bi₂Se₃ by over half."], "caution": "Some of these results are doubtful; see the notes after them.", "values": {"sites": {"Hf1": {"Vzz_1e21_V_per_m2": 20.7, "asymmetry": 0.24, "isotope": "177Hf", "quadrupole_coupling_size_MHz": 1683, "highest_NQR_line_MHz": 359}, "Hf2": {"Vzz_1e21_V_per_m2": 17.3, "asymmetry": 0.25, "isotope": "177Hf", "quadrupole_coupling_size_MHz": 1408, "highest_NQR_line_MHz": 300}, "Ni": {"Vzz_1e21_V_per_m2": 3.75, "asymmetry": 0.35, "isotope": "61Ni", "quadrupole_coupling_size_MHz": 14.7, "highest_NQR_line_MHz": 7.5}, "Ir": {"Vzz_1e21_V_per_m2": 44.4, "asymmetry": 0.22, "Vzz_axis": "along a", "isotope": "191Ir", "quadrupole_coupling_size_MHz": 877, "highest_NQR_line_MHz": 442}, "Ga": {"Vzz_1e21_V_per_m2": 4.24, "asymmetry": 0.52, "isotope": "69Ga", "quadrupole_coupling_size_MHz": 17.5, "highest_NQR_line_MHz": 9.16}, "Al": {"Vzz_1e21_V_per_m2": 1.23, "asymmetry": 0.63, "isotope": "27Al", "quadrupole_coupling_size_MHz": 4.35, "highest_NQR_line_MHz": 1.22}}}, "structure": {"cell": {"a": 3.234, "b": 12.514, "c": 7.277}, "sites": [["Hf", "2a", 0, 0, 0], ["Hf", "4d", 0, 0.1952, 0.4051], ["Ni", "2a", 0, 0, 0.602], ["Ir", "4e", 0.5, 0.1689, 0.099], ["Ga", "2b", 0.5, 0, 0.3443], ["Al", "4e", 0.5, 0.1272, 0.7319]], "relaxed_in": "r²SCAN", "starting_structure": "a calculated one from the Open Quantum Materials Database"}, "ground_state": {"method": "r²SCAN", "program": "our DFT code", "energy_above_hull_meV_per_atom": 10, "magnetic_order": "none"}, "notes_on_the_results": {"notes": ["By Löwdin's projections in our DFT code, Ir's d orbitals hold 7.96 electrons, and dxy + dx²−y² − (dxz + dyz)/2 − dz² is +0.10, with z along the axis of Vzz. These counts move charge from anions to cations, so they compare only between sites with like neighbours, and to about 0.03 electron. A positive imbalance makes Vzz more positive, but uneven p orbitals, which aren't counted, often outweigh it.", "The gradient at Ir is less sure than the known error says.", "The gradient at Ni is less sure than the known error says. In our repeats of gradients over 0.3 × 10²¹ V/m² that passed our other checks, our DFT code's and VASP's sizes differed by over a quarter at 17 of 48 sites of Ni, against 4% of the sites of most other elements.", "At Hf1, Hf2, Ni, Ga and Al, a coarser mesh of k-points may change the gradient by up to a quarter, or by 0.04 × 10²¹ V/m² where it is small."]}, "run_times": {"this_property": ["Our DFT code, r²SCAN single point with electric field gradients (9 atoms, 2,688 k-points): 28 s on 16 vCPUs (AMD EPYC).", "Our DFT code, r²SCAN single point with electric field gradients on a coarser k-mesh as a check (9 atoms, 1,344 k-points): 2.3 min on 4 vCPUs (Intel Xeon).", "Our DFT code, r²SCAN single point (9 atoms, 600 k-points): 63 s on 4 vCPUs (AMD EPYC).", "Together these used 21 vCPU-minutes."]}}